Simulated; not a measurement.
{"material": "AlN, as a (0001) film at -2% biaxial strain", "series": ["AlN, in a cell of 48 formula units, as a film: the strain changes", "Wurtzites, in a cell of 48 formula units, as a film at -2% strain: the host changes"], "method": "Plane-wave PAW DFT in our DFT code, with static nuclei, in a neutral periodic cell of 48 formula units, Al48N48. Structures were searched with the learned potential PET-MAD, which also proposed the steps, and relaxed on r²SCAN+rVV10's forces at the k-point (¼, ¼, ¼). Values in r²SCAN, PBEsol and LDA are each relaxed again in that functional, on its own lattice, and HSE06's are single points on the r²SCAN+rVV10 structures. Energies, gaps and charges are taken on four k-points that include Γ, after a search for lower electronic states, which also tries spin in the main method, and in the others if the gap is narrow. A gap is between the last filled and the first empty level there, a defect's included. The smooth cutoff is centred at 570 eV, or 510 eV in HSE06. The film is a bulk cell with no surfaces, whose plane is held at this strain from the same composition's stress-free wurtzite phase (positive is tensile). Its height is free. The RPA (with screening to 400 eV) is a single point on r²SCAN's orbitals, with the r²SCAN+rVV10 structures folded back to their small cells (8×8×5 k-points for 4 atoms). Coordinations are Hoppe's effective ones, with their weighted bond lengths. Uniform reversal is a climbing elastic band on which the columns of atoms along c are held in step. The atoms are otherwise free. A barrier is its top over the starting state. That top wasn't tested for a second unstable direction, so a lower way may lie beside it. The polarisation is half the charge that a reversal moves along c, by Berry phases. Those phases, and the images' and the reversed state's energies, are at (¼, ¼, ¼). The steepest slope is the field along c at which the band's own path would run downhill throughout. Nothing is relaxed in a field, so it only estimates the intrinsic coercive field. Real films switch by nuclei and moving walls, at lower fields. The free path holds no atoms, and its barrier depends on the cell's size. It was searched with PET-MAD, on which its way between the saddles rests. The other methods have only the saddle that is highest in the main one.", "known_errors": ["The checks against measurements give mean differences, for r²SCAN+rVV10 unless another method is named. Our marks were set beforehand. A value's is in brackets, and changes between compositions or stresses have to be within 50% of their size, with 80% going the right way.", "The polarisation, against the remanent one of AlScN, AlBN, AlYN, AlGdN, GaScN and ZnMgO films: 7% off on 15 values (mark 10%); the changes are 37% off; 6 of 6 go the right way. This met our marks.", "The steepest slope of a uniform reversal's energy against its polarisation, in stress-free cells, against alloy films' coercive fields: 4.0 times as large on 9 values (mark 50%). This missed our marks. In clamped AlScN it's 6 times. Films switch by nuclei and moving walls.", "That slope's relative changes, against those of coercive fields: the changes are 39% off; 12 of 14 go the right way. This met our marks.", "Barriers have no measured values. Other dopants weren't checked, nor the effects of vacancies.", "VASP's r²SCAN+rVV10 differs by 1% on 6 barriers (of 228 meV per formula unit on average).", "In undoped crystals, on 24 barriers (of 409 meV per formula unit on average), the differences from the RPA are 3% for r²SCAN+rVV10, 4% for r²SCAN, 8% for PBEsol, 4% for LDA and 2% for HSE06.", "The free path is searched twice, the second time harder, and the lower sound one is kept. ", "Our DFT code warns that the Berry phases' mesh is coarse, but 2×2×4 k-points changed 7 polarisations by 0.2% at most.", "Another quasi-random arrangement of the dopants changed 12 uniform barriers by 4% on average, and 19 meV per formula unit at most."], "starting_state": {"r²SCAN+rVV10": {"a_A": 3.042, "c_A": 5.025, "c_over_a": 1.652, "mean_u": 0.3763, "least_and_most_buckling_of_a_column_A": [0.62, 0.62], "volume_per_cation_site_A3": 20.13, "by_element": {"Al": {"coordination": 4.0, "bond_A": 1.869, "bader_charge_e": 2.5}, "N": {"coordination": 4.0, "bond_A": 1.869, "bader_charge_e": -2.5}}, "mean_stress_in_the_plane_GPa": -10.7}, "gap_eV": {"r²SCAN+rVV10": 5.27, "HSE06": 6.02}}, "uniform_reversal": {"by the layered hexagonal structure": {"motion": "Each buckled layer flattens, and buckles the other way.", "barrier_meV_per_formula_unit": {"r²SCAN+rVV10": 609.6, "r²SCAN": 611.4, "PBEsol": 567.5, "LDA": 583.8, "HSE06": 603.5, "RPA@r²SCAN": 605.1}, "polarisation_uC_per_cm2": {"r²SCAN+rVV10": 144.7, "r²SCAN": 144.4, "PBEsol": 143.8, "LDA": 146.3}, "steepest_slope_as_a_field_there_and_back_MV_per_cm": {"r²SCAN+rVV10": [48.5, 48.5], "r²SCAN": [47.7, 47.7], "PBEsol": [45.3, 45.4], "LDA": [48.0, 48.1]}, "reversed_state's_energy_meV_per_formula_unit": {"r²SCAN+rVV10": 0.0, "r²SCAN": 0.0, "PBEsol": 0.0, "LDA": 0.0}, "r²SCAN+rVV10": {"anions'_mean_travel_against_the_cations_A": 1.244, "effective_charge_of_an_anion_over_that_travel_e": -2.92, "images": {"charge_switched_uC_per_cm2": [0.0, 9.0, 24.6, 45.5, 71.7, 108.5, 144.7, 180.9, 217.6, 243.9, 265.1, 280.3, 289.4], "energy_meV_per_formula_unit": [0.0, 34.2, 125.8, 250.9, 398.8, 554.8, 609.9, 554.5, 398.6, 250.5, 123.9, 34.0, 0.0], "largest_force_left_eV_per_A": 0.06}}, "top": {"r²SCAN+rVV10": {"a_A": 3.042, "c_A": 4.504, "c_over_a": 1.481, "mean_u": 0.5, "least_and_most_buckling_of_a_column_A": [0.0, 0.0], "volume_per_cation_site_A3": 18.04, "by_element": {"Al": {"coordination": 3.2, "bond_A": 1.768, "bader_charge_e": 2.53}, "N": {"coordination": 3.2, "bond_A": 1.768, "bader_charge_e": -2.53}}, "mean_stress_in_the_plane_GPa": -52.8}, "gap_eV": {"r²SCAN+rVV10": 4.44, "HSE06": 5.12}}}}, "lowest_free_path_found": {"search": "PET-MAD relaxed 10 paths, towards 1 reversed state. The one that was kept, by its r²SCAN+rVV10 top, began as the route by the layered hexagonal structure, taken by single columns. It has 22 high summits in PET-MAD, of which r²SCAN+rVV10 refined 1.", "barrier_meV_per_formula_unit": {"r²SCAN+rVV10": 106.1, "r²SCAN": 101.7, "PBEsol": 104.1, "LDA": 108.2, "HSE06": 102.7}, "r²SCAN+rVV10": {"barrier_eV_per_cell": 5.09, "barrier_over_the_lowest_uniform_one": 0.17, "columns_at_the_top": {"under a fifth of the way": 18, "on their way": 1, "over four fifths of the way": 5}}, "top": {"r²SCAN+rVV10": {"a_A": 3.042, "c_A": 5.122, "c_over_a": 1.684, "mean_u": 0.4317, "least_and_most_buckling_of_a_column_A": [-0.67, 0.67], "volume_per_cation_site_A3": 20.52, "by_element": {"Al": {"coordination": 3.9, "bond_A": 1.861, "bader_charge_e": 2.5}, "N": {"coordination": 3.9, "bond_A": 1.861, "bader_charge_e": -2.5}}, "mean_stress_in_the_plane_GPa": -12.2}, "gap_eV": {"r²SCAN+rVV10": 4.71, "HSE06": 5.43}}}, "changes": {"from": "AlN, as a (0001) film at 0% biaxial strain", "the barrier to uniform reversal by the layered hexagonal structure, in meV per formula unit": {"r²SCAN+rVV10": 174.7, "r²SCAN": 171.1, "PBEsol": 170.5, "LDA": 178.5, "HSE06": 172.4, "RPA@r²SCAN": 169.3, "methods_agree_on_the_sign": "yes"}, "the barrier on the lowest free path found, in meV per formula unit": {"r²SCAN+rVV10": 10.2, "r²SCAN": 9.5, "PBEsol": 10.5, "LDA": 10.9, "HSE06": 9.7, "methods_agree_on_the_sign": "yes"}, "the polarisation that reverses by the layered hexagonal structure, in μC/cm²": {"r²SCAN+rVV10": 9.8, "r²SCAN": 9.7, "PBEsol": 10.0, "LDA": 10.3, "methods_agree_on_the_sign": "yes"}}, "r²SCAN+rVV10_structure_at_the_top_by_the_layered_hexagonal_structure": {"cell_A": [[9.125, 0.0, 0.0], [0.0, 10.537, 0.0], [0.0, 0.0, 9.008]], "fractional_positions": {"Al": "0.0000 0.0000 0.9691; 0.1667 0.2500 0.9691; 0.0000 0.1667 0.2191; 0.1667 0.4167 0.2191; 0.0000 0.0000 0.4691; 0.1667 0.2500 0.4691; 0.0000 0.1667 0.7191; 0.1667 0.4167 0.7191; 0.0000 0.5000 0.9691; 0.1667 0.7500 0.9691; 0.0000 0.6667 0.2191; 0.1667 0.9167 0.2191; 0.0000 0.5000 0.4691; 0.1667 0.7500 0.4691; 0.0000 0.6667 0.7191; 0.1667 0.9167 0.7191; 0.3333 0.0000 0.9691; 0.5000 0.2500 0.9691; 0.3333 0.1667 0.2191; 0.5000 0.4167 0.2191; 0.3333 0.0000 0.4691; 0.5000 0.2500 0.4691; 0.3333 0.1667 0.7191; 0.5000 0.4167 0.7191; 0.3333 0.5000 0.9691; 0.5000 0.7500 0.9691; 0.3333 0.6667 0.2191; 0.5000 0.9167 0.2191; 0.3333 0.5000 0.4691; 0.5000 0.7500 0.4691; 0.3333 0.6667 0.7191; 0.5000 0.9167 0.7191; 0.6667 0.0000 0.9691; 0.8333 0.2500 0.9691; 0.6667 0.1667 0.2191; 0.8333 0.4167 0.2191; 0.6667 0.0000 0.4691; 0.8333 0.2500 0.4691; 0.6667 0.1667 0.7191; 0.8333 0.4167 0.7191; 0.6667 0.5000 0.9691; 0.8333 0.7500 0.9691; 0.6667 0.6667 0.2191; 0.8333 0.9167 0.2191; 0.6667 0.5000 0.4691; 0.8333 0.7500 0.4691; 0.6667 0.6667 0.7191; 0.8333 0.9167 0.7191", "N": "0.0000 0.0000 0.2191; 0.1667 0.2500 0.2191; 0.0000 0.1667 0.4691; 0.1667 0.4167 0.4691; 0.0000 0.0000 0.7191; 0.1667 0.2500 0.7191; 0.0000 0.1667 0.9691; 0.1667 0.4167 0.9691; 0.0000 0.5000 0.2191; 0.1667 0.7500 0.2191; 0.0000 0.6667 0.4691; 0.1667 0.9167 0.4691; 0.0000 0.5000 0.7191; 0.1667 0.7500 0.7191; 0.0000 0.6667 0.9691; 0.1667 0.9167 0.9691; 0.3333 0.0000 0.2191; 0.5000 0.2500 0.2191; 0.3333 0.1667 0.4691; 0.5000 0.4167 0.4691; 0.3333 0.0000 0.7191; 0.5000 0.2500 0.7191; 0.3333 0.1667 0.9691; 0.5000 0.4167 0.9691; 0.3333 0.5000 0.2191; 0.5000 0.7500 0.2191; 0.3333 0.6667 0.4691; 0.5000 0.9167 0.4691; 0.3333 0.5000 0.7191; 0.5000 0.7500 0.7191; 0.3333 0.6667 0.9691; 0.5000 0.9167 0.9691; 0.6667 0.0000 0.2191; 0.8333 0.2500 0.2191; 0.6667 0.1667 0.4691; 0.8333 0.4167 0.4691; 0.6667 0.0000 0.7191; 0.8333 0.2500 0.7191; 0.6667 0.1667 0.9691; 0.8333 0.4167 0.9691; 0.6667 0.5000 0.2191; 0.8333 0.7500 0.2191; 0.6667 0.6667 0.4691; 0.8333 0.9167 0.4691; 0.6667 0.5000 0.7191; 0.8333 0.7500 0.7191; 0.6667 0.6667 0.9691; 0.8333 0.9167 0.9691"}}, "run_times": ["one route's r²SCAN+rVV10 relaxations and elastic bands in our DFT code, with starts and steps from PET-MAD (96 atoms): 448 s on 4 vCPUs (AMD EPYC).", "a search for paths with PET-MAD, and its r²SCAN+rVV10 saddles in our DFT code (96 atoms): 2,300 s on 8 vCPUs (AMD EPYC).", "a search for paths with PET-MAD, and its r²SCAN+rVV10 saddles in our DFT code (96 atoms): 4,696 s on 16 vCPUs (AMD EPYC).", "r²SCAN+rVV10 single points in our DFT code, with a search for lower electronic states and Bader charges (96 atoms): 163 s on 8 vCPUs (AMD EPYC).", "the phases, bands and saddle relaxed again in r²SCAN, in our DFT code, with steps from PET-MAD (96 atoms): 356 s on 4 vCPUs (AMD EPYC).", "r²SCAN single points in our DFT code, with a search for lower electronic states (96 atoms): 33 s on 8 vCPUs (AMD EPYC).", "the phases, bands and saddle relaxed again in PBEsol, in our DFT code, with steps from PET-MAD (96 atoms): 247 s on 4 vCPUs (AMD EPYC).", "PBEsol single points in our DFT code, with a search for lower electronic states (96 atoms): 29 s on 8 vCPUs (AMD EPYC).", "the phases, bands and saddle relaxed again in LDA, in our DFT code, with steps from PET-MAD (96 atoms): 298 s on 4 vCPUs (AMD EPYC).", "LDA single points in our DFT code, with a search for lower electronic states (96 atoms): 23 s on 8 vCPUs (AMD EPYC).", "HSE06 single points in our DFT code, with a search for lower electronic states (96 atoms): 25 s on one H200.", "single point with r²SCAN, then the RPA, in our DFT code, 3 runs (4 atoms): 10 to 21 s each on one H200.", "r²SCAN+rVV10 single points in our DFT code, with a search for lower electronic states and Berry phases (96 atoms): 113 s on 8 vCPUs (AMD EPYC).", "r²SCAN single points in our DFT code, with a search for lower electronic states and Berry phases (96 atoms): 65 s on 8 vCPUs (AMD EPYC).", "PBEsol single points in our DFT code, with a search for lower electronic states and Berry phases (96 atoms): 48 s on 8 vCPUs (AMD EPYC).", "LDA single points in our DFT code, with a search for lower electronic states and Berry phases (96 atoms): 42 s on 8 vCPUs (AMD EPYC)."]}